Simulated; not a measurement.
{"formula": "Cs3Ac2NpS6", "space_group": "C2/m", "property": "band gap", "method": {"name": "HSE06, without phonons or spin–orbit coupling", "program": "dft", "known_error": "We have no test on such magnets, and in our tests on four magnetic dioxides of actinides HSE06 missed the measured gap by 0.3 eV on average."}, "notes": ["Whether the gap is direct is judged in the zone of the magnetic cell, which is twice as large as the crystal's primitive cell and folds its bands.", "Spin–orbit coupling, which is left out, splits a partly filled f shell, and may change this gap markedly.", "The remaining notes are on the crystal's structure and ground state.", "A partly filled 5f shell has several states in r²SCAN, and a calculation can end in one that is up to 0.1 eV per atom above the lowest, with another gap and another ranking of the magnetic orders.", "The ground state's moments on neptunium are the spins alone, without the orbital moments that spin–orbit coupling brings. The real moments on neptunium, and their order, may be quite different, or they may vanish.", "r²SCAN puts the filled 5f levels of neptunium too high and the empty ones too low, so the real gap may be much wider than r²SCAN's.", "r²SCAN+rVV10 can choose the wrong magnetic order, or give one to a crystal that really has none."], "structure": {"cell": {"a": 7.564, "b": 13.099, "c": 8.432, "beta": 107.4}, "sites": [["Cs", "2a", 0, 0, 0], ["Cs", "4g", 0, 0.3317, 0], ["Ac", "4h", 0, 0.1665, 0.5], ["Np", "2d", 0, 0.5, 0.5], ["S", "4i", 0.2442, 0, 0.692], ["S", "8j", 0.2236, 0.34, 0.691]], "relaxed_in": "r²SCAN+rVV10", "starting_structure": "a calculated one from the Alexandria database"}, "values": {"band_gap_eV": 2.17, "gap_type": "direct", "least_direct_gap_eV": 2.17, "band_gap_with_spin_orbit_eV": null}, "ground_state": {"method": "r²SCAN+rVV10", "program": "dft", "energy_above_hull_meV_per_atom": 7, "band_gap_eV": 1.23, "band_gap_with_spin_orbit_eV": 0.98, "magnetic_order": "antiferromagnetic"}, "notes_on_the_results": {"notes": ["HSE06 with spin–orbit coupling isn't set up here for magnets. The change that the coupling makes in r²SCAN+rVV10 would leave a gap of 1.92 eV, but what it does to this partly filled shell there needn't hold in HSE06.", "The remaining notes are on the crystal's structure and ground state.", "The spins lie 7.6 Å or more apart and hardly couple, so they would be paramagnetic at all but the lowest temperatures."]}, "run_times": {"this_property": ["HSE06 single point with band energies, 2 runs (24 atoms, 6 k-points, bands at 4 k-points, spin-polarised): 24 to 62 min each on 32 vCPUs (Intel Xeon).", "PBEsol+U single point, 2 runs (24 atoms, 4 k-points, spin-polarised): 54 s to 1.7 min each on 4 vCPUs (Intel Xeon).", "PBEsol+U single point (24 atoms, 4 k-points, spin-polarised): 4.8 min on 16 vCPUs (Intel Xeon).", "PBEsol+U search for the lowest filling of the orbitals (24 atoms, 4 k-points, spin-polarised, light settings): 7.1 min on 4 vCPUs (Intel Xeon).", "Together these used 48 vCPU-hours."]}}